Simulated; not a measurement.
{"formula": "Na2TlGaSe4", "space_group": "I-42m", "property": "band gap", "method": {"name": "HSE06, without phonons or spin–orbit coupling, but for the values that name the coupling", "program": "dft", "known_error": "In our tests on 150 semiconductors to which it gave 1 to 4 eV, HSE06 missed the measured gap by 0.3 eV on average, and was up to about 1 eV too narrow in ionic ones."}, "notes": ["HSE06's band edges were sought on its k-mesh, at points where the ground state's bands lie at or near their edges, and where its own levels pointed to a narrower gap. So a place that symmetry doesn't fix is usually taken from those bands, and is only rough.", "The change that spin–orbit coupling makes to the gap is from HSE06 made self-consistent with it.", "Coordinates of k are in the reciprocal axes of the conventional cell."], "structure": {"cell": {"a": 7.591, "c": 6.701}, "sites": [["Na", "4c", 0, 0.5, 0], ["Tl", "2a", 0, 0, 0], ["Ga", "2b", 0, 0, 0.5], ["Se", "8i", 0.1795, 0.1795, 0.2786]], "relaxed_in": "r²SCAN+rVV10", "starting_structure": "a calculated one from the Alexandria database"}, "values": {"band_gap_eV": 1.99, "gap_type": "indirect", "valence_top_at": "near k = (0.24, 0.24, 0)", "conduction_bottom_at": "Γ", "least_direct_gap_eV": 2.16, "least_direct_gap_at": "zone-boundary point k = (1, 0, 0)", "band_gap_with_spin_orbit_eV": 1.96, "least_direct_gap_with_spin_orbit_eV": 2.11}, "ground_state": {"method": "r²SCAN+rVV10", "program": "dft", "energy_above_hull_meV_per_atom": 19, "band_gap_eV": 1.46, "band_gap_with_spin_orbit_eV": 1.45, "magnetic_order": "none"}, "notes_on_the_results": {"notes": ["At their nearest, the two edges' k-points lie 0.28 Å⁻¹ apart."]}, "run_times": {"this_property": ["HSE06 single point with band energies, 2 runs (8 atoms): 13 s (3×3×3 k-mesh, bands at 3 k-points) and 19 s (5×5×5 k-mesh, bands at 7 k-points) on 16 vCPUs.", "HSE06+SOC single point with band energies (8 atoms, 3×3×3 k-mesh, bands at 3 k-points): 77 s on 16 vCPUs (Intel Xeon).", "Together these used 29 vCPU-minutes."]}}